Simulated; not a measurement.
{"material": "amorphous SiO₂/largely crystalline HfO₂ with an oxide layer of 50% Ag and 50% Y, at 10.9×10¹⁴ cations/cm²", "family": "thinner and thicker dipole layers between amorphous silica and largely crystalline hafnia", "design": {"dopant": "Ag", "codopant": "Y", "share": 50, "cations": 12}, "added_cations_1e14_per_cm2": {"Ag": 5.44, "Y": 5.44}, "method": "Learned potentials made this structure. NEP89 quenched the two films, and PET-MAD relaxed them, and then, with every mass set to 25 u, melted the middle of the stack at 5000 K, held it at 3200 K for 4.5 ps, cooled it to 1400 K in 9 ps and then to 100 K, and relaxed it. r²SCAN at 500 eV (PAW, Γ point, dipole correction) then relaxed it for up to 12 steps, towards 0.12 eV/Å. Atoms tagged 0 stayed where the potentials put them, and those tagged 2 moved as one body. The undoped stacks' and crystalline oxides' values were calculated beforehand in the DFT code, with the same PAW files. A threshold shift is the vacuum step of a blank, which is the same stack with a layer of HfO₂, less this stack's. The blank's layer has as many cations as this one. What HSE06 adds to the blank is taken from a blank with eight. No cell was tested for whether bonds still join the silica to the hafnia.", "check_against_measurements": "At this dose the method failed its check. With La, Al and Y, mean shifts from the blank were 0.37 V off, where predicting no shift gives 0.29, though the three came out in the measured order. From the stack with no layer, which wasn't the check's zero, they were 0.20 V off. The measured values were interpolated or scaled from other doses, and the other elements and quantities are unchecked at this one. No measured shift was compared for Ag. Measured with Y alone, in other stacks: −0.14 V for 0.1 nm of its oxide, and −0.22 V for 0.7 nm (Zheng et al., IEEE Transactions on Electron Devices, 2022).", "limits": "There is no silicon channel, gate metal or fixed charge, and the layer was put at the interface by hand. The potentials have no explicit long-range electrostatics. PET-MAD's energies favour large dipoles more than r²SCAN's do, so it probably exaggerates differences between layers. The slab's free faces can set its gap. The melt's height is fixed by an assumed volume for each oxide, which the added thickness mostly repeats.", "note": "This is one small glass. Its step scatters from glass to glass by 0.6 to 1.2 V, depending on the layer, so only the mean of many is a prediction. A state's shares are as the DFT code divides it among the atoms, and another division would give other shares.", "zero_of_the_shifts": "The blank only adds HfO₂ to HfO₂, which should shift nothing, yet its vacuum step lies 0.41 ± 0.05 V from that of the stack with no layer, for an unknown cause. So the zero of these shifts is unsure by about that much, and those from the blank were mostly more negative than the measured ones.", "threshold_shift_of_all_cells_V": {"mean": -1.019, "standard_error": 0.088, "cells": 117, "mean_from_the_stack_with_no_layer": -0.579}, "r2SCAN": {"vacuum_step_hafnia_less_silica_eV": 0.325, "slab_gap_eV": 2.468, "highest_filled_state_shares": {"O": 0.43, "Si": 0.0, "Hf": 0.01, "Y": 0.01, "Ag": 0.55}, "lowest_empty_state_shares": {"O": 0.51, "Si": 0.09, "Hf": 0.0, "Y": 0.01, "Ag": 0.39}, "threshold_shift_V": -2.119, "largest_force_left_eV_per_angstrom": 0.111, "dopants": {"Ag": {"effective_coordination_number": 2.62, "oxygen_bond_angstrom": 2.243, "share_of_its_oxygens_on_Si": 0.54, "share_of_its_oxygens_on_Hf": 0.31}, "Y": {"effective_coordination_number": 5.16, "oxygen_bond_angstrom": 2.234, "share_of_its_oxygens_on_Si": 0.3, "share_of_its_oxygens_on_Hf": 0.57}}, "Si_O_Si_bridges": 44, "oxygens_on_one_Si": 8, "O_O_bonds": 0}, "structure_from_the_learned_potentials": {"cell_angstrom": [10.5, 10.5, 31.0], "elements": "O O O O O O O O O O Si O O Si O Si O Si Si Si O O Si O Si Si O O O O O O O O O Si Si Si Si O O O O Si Si Si Si O O O O O O Si O Si Si Si O Si Si O O O Si O O O O O O O O O Hf O O Hf O O O O Hf Hf O Hf Hf O O O O O O O Hf Hf Hf O O O Hf O O O O Hf O O O O O Hf Hf O O O O Hf O O O Hf Hf O O Hf Hf O O O Hf O Hf O O Hf Hf O Hf O Hf O O O Y Ag O O O O Ag Ag Y O O O Y Y O Ag Y O O Ag Y O Ag O", "tags": "111111010110011001101100110001111110100000001100101011010100010101000000212212122222111121121111122112211112221212222211212122112222211111212211111111111111111111111111", "positions_angstrom": [[9.421, 0.856, 15.405], [4.453, 6.785, 13.183], [9.015, 9.708, 11.006], [0.66, 0.773, 10.847], [10.004, 5.649, 11.438], [6.66, 0.254, 16.996], [4.453, 9.65, 7.178], [9.542, 9.298, 17.311], [8.537, 1.467, 6.73], [9.862, 7.416, 13.166], [3.399, 5.772, 12.4], [7.376, 3.233, 5.417], [0.946, 4.693, 7.419], [2.888, 2.633, 12.947], [5.804, 0.201, 11.053], [6.876, 3.673, 9.34], [5.668, 2.308, 6.942], [5.303, 0.506, 12.596], [0.771, 2.402, 10.651], [7.638, 4.477, 6.458], [7.661, 4.64, 10.398], [6.978, 2.12, 9.8], [7.037, 1.801, 6.202], [3.736, 7.984, 9.237], [9.391, 4.936, 15.271], [10.135, 10.242, 10.024], [4.227, 7.091, 6.831], [0.634, 2.072, 7.01], [2.06, 8.692, 7.312], [8.732, 8.929, 14.888], [1.846, 6.239, 12.58], [3.867, 5.873, 10.825], [6.419, 1.119, 13.592], [9.864, 3.264, 10.528], [8.392, 6.261, 15.008], [10.15, 5.696, 7.442], [8.5, 7.56, 14.067], [1.544, 3.213, 7.748], [5.978, 0.838, 9.589], [6.539, 0.26, 5.825], [0.088, 8.867, 9.144], [5.784, 6.479, 8.807], [7.687, 3.846, 7.956], [4.573, 2.698, 8.068], [5.541, 7.946, 12.72], [4.745, 6.964, 9.987], [0.469, 8.68, 7.562], [9.09, 5.178, 6.317], [5.693, 7.721, 11.085], [5.279, 3.87, 8.982], [4.978, 9.431, 13.062], [10.352, 9.984, 6.786], [1.716, 2.9, 11.856], [9.791, 9.834, 15.776], [9.738, 0.863, 8.917], [0.229, 6.066, 12.829], [5.798, 6.813, 7.2], [9.309, 4.78, 10.294], [4.536, 1.378, 9.024], [9.944, 0.983, 7.316], [3.575, 8.362, 7.648], [7.058, 7.719, 13.279], [6.461, 5.6, 6.371], [2.301, 2.192, 14.33], [6.073, 9.755, 7.041], [3.613, 4.224, 12.979], [9.519, 5.755, 8.936], [6.605, 8.215, 6.889], [3.15, 3.108, 7.407], [6.627, 10.364, 8.457], [1.504, 2.949, 9.336], [10.481, 7.232, 7.045], [4.613, 1.418, 23.766], [2.918, 5.071, 18.684], [1.111, 8.139, 25.156], [1.108, 9.393, 23.572], [4.674, 10.319, 20.036], [6.36, 5.554, 24.055], [1.328, 2.568, 19.845], [1.113, 6.667, 23.768], [6.359, 4.179, 25.525], [8.107, 9.395, 23.573], [9.861, 5.556, 24.055], [4.613, 2.887, 25.157], [0.917, 9.764, 15.754], [1.271, 3.871, 21.472], [9.884, 1.497, 19.836], [9.791, 5.275, 22.019], [8.11, 6.67, 23.765], [0.81, 5.285, 20.0], [10.093, 5.119, 16.704], [1.114, 4.141, 23.576], [4.547, 7.33, 20.105], [6.397, 8.049, 21.58], [2.603, 6.662, 19.827], [0.982, 9.209, 21.483], [2.875, 1.156, 20.119], [2.863, 1.74, 25.583], [2.86, 4.18, 25.534], [8.238, 7.832, 19.877], [8.099, 3.862, 21.419], [9.856, 1.741, 25.583], [2.863, 6.991, 25.583], [6.385, 5.308, 21.924], [0.764, 7.843, 19.783], [6.441, 6.505, 20.104], [7.986, 2.444, 19.846], [6.36, 9.431, 25.531], [8.111, 1.422, 23.757], [4.611, 6.669, 23.764], [2.77, 0.035, 21.852], [9.858, 0.305, 24.056], [4.666, 3.949, 21.379], [6.36, 6.988, 25.582], [9.861, 6.99, 25.581], [4.617, 9.394, 23.57], [4.608, 4.142, 23.574], [2.86, 0.305, 24.055], [2.66, 8.033, 21.521], [9.918, 2.841, 21.413], [1.11, 1.417, 23.772], [4.521, 8.921, 21.468], [4.612, 8.139, 25.155], [9.789, 0.086, 21.842], [2.861, 9.432, 25.524], [8.111, 2.889, 25.152], [6.347, 1.252, 20.307], [6.299, 2.733, 21.697], [8.111, 4.147, 23.57], [6.365, 1.738, 25.58], [8.11, 8.139, 25.156], [9.859, 4.182, 25.527], [6.363, 0.302, 24.055], [2.922, 5.266, 21.736], [3.007, 2.704, 21.602], [9.76, 6.574, 20.486], [8.121, 9.224, 21.478], [2.678, 7.687, 18.059], [1.111, 2.89, 25.16], [6.478, 0.087, 21.942], [2.862, 5.552, 24.06], [9.856, 9.432, 25.528], [9.815, 8.015, 21.901], [2.476, 3.154, 16.936], [7.36, 1.821, 15.563], [4.94, 3.997, 14.734], [5.952, 3.381, 16.435], [6.6, 7.054, 18.039], [4.045, 1.557, 12.475], [0.98, 10.491, 19.872], [7.406, 4.961, 17.343], [8.054, 7.855, 10.276], [0.952, 4.093, 18.067], [7.964, 10.434, 19.771], [8.525, 3.612, 15.156], [5.391, 4.789, 19.662], [1.33, 1.527, 16.137], [4.363, 3.696, 17.914], [8.226, 5.26, 19.935], [8.39, 0.274, 12.793], [1.278, 9.224, 17.973], [10.289, 2.016, 17.946], [0.01, 5.028, 14.036], [4.641, 7.453, 17.439], [7.543, 9.06, 18.023], [2.626, 0.512, 17.94], [4.611, 0.231, 17.308], [4.61, 2.315, 19.648]]}, "structure_after_r2SCAN": {"cell_angstrom": [10.5, 10.5, 31.0], "elements": "O O O O O O O O O O Si O O Si O Si O Si Si Si O O Si O Si Si O O O O O O O O O Si Si Si Si O O O O Si Si Si Si O O O O O O Si O Si Si Si O Si Si O O O Si O O O O O O O O O Hf O O Hf O O O O Hf Hf O Hf Hf O O O O O O O Hf Hf Hf O O O Hf O O O O Hf O O O O O Hf Hf O O O O Hf O O O Hf Hf O O Hf Hf O O O Hf O Hf O O Hf Hf O Hf O Hf O O O Y Ag O O O O Ag Ag Y O O O Y Y O Ag Y O O Ag Y O Ag O", "tags": "111111010110011001101100110001111110100000001100101011010100010101000000212212122222111121121111122112211112221212222211212122112222211111212211111111111111111111111111", "positions_angstrom": [[9.177, 0.94, 15.179], [4.387, 6.834, 13.148], [9.008, 9.794, 11.038], [0.69, 0.776, 10.821], [9.973, 5.641, 11.438], [6.375, 0.398, 16.825], [4.453, 9.65, 7.178], [9.308, 9.538, 17.253], [8.537, 1.467, 6.73], [9.792, 7.473, 13.083], [3.349, 5.806, 12.367], [7.376, 3.233, 5.417], [0.946, 4.693, 7.419], [2.874, 2.662, 12.914], [5.804, 0.193, 11.04], [6.876, 3.673, 9.34], [5.668, 2.308, 6.942], [5.249, 0.543, 12.557], [0.757, 2.408, 10.647], [7.638, 4.477, 6.458], [7.649, 4.644, 10.394], [6.979, 2.119, 9.785], [7.037, 1.801, 6.202], [3.736, 7.984, 9.237], [9.186, 4.952, 15.125], [10.138, 10.249, 10.031], [4.227, 7.091, 6.831], [0.634, 2.072, 7.01], [2.06, 8.692, 7.312], [8.665, 8.937, 14.851], [1.798, 6.277, 12.535], [3.845, 5.872, 10.798], [6.34, 1.174, 13.541], [9.846, 3.26, 10.494], [8.228, 6.28, 14.835], [10.15, 5.696, 7.442], [8.423, 7.616, 13.985], [1.544, 3.213, 7.748], [5.978, 0.838, 9.589], [6.539, 0.26, 5.825], [0.088, 8.867, 9.144], [5.784, 6.479, 8.807], [7.687, 3.846, 7.956], [4.573, 2.698, 8.068], [5.459, 8.01, 12.688], [4.736, 6.959, 9.977], [0.469, 8.68, 7.562], [9.09, 5.178, 6.317], [5.648, 7.747, 11.066], [5.279, 3.87, 8.982], [4.868, 9.48, 13.019], [10.352, 9.984, 6.786], [1.66, 2.933, 11.868], [9.609, 9.976, 15.702], [9.738, 0.863, 8.917], [0.183, 6.118, 12.814], [5.798, 6.813, 7.2], [9.294, 4.78, 10.287], [4.536, 1.378, 9.024], [9.944, 0.983, 7.316], [3.575, 8.362, 7.648], [6.993, 7.836, 13.198], [6.461, 5.6, 6.371], [2.343, 2.206, 14.312], [6.073, 9.755, 7.041], [3.57, 4.263, 12.934], [9.519, 5.755, 8.936], [6.605, 8.215, 6.889], [3.15, 3.108, 7.407], [6.627, 10.364, 8.457], [1.504, 2.949, 9.336], [10.481, 7.232, 7.045], [4.26, 1.699, 23.659], [2.638, 5.155, 18.821], [0.758, 8.42, 25.049], [0.755, 9.674, 23.465], [4.328, 10.563, 19.941], [6.006, 5.836, 23.948], [0.965, 2.794, 19.779], [0.76, 6.948, 23.661], [6.006, 4.461, 25.418], [7.754, 9.676, 23.466], [9.507, 5.837, 23.948], [4.259, 3.168, 25.05], [0.73, 9.955, 15.711], [0.922, 4.128, 21.383], [9.55, 1.729, 19.756], [9.434, 5.541, 21.916], [7.757, 6.951, 23.658], [0.44, 5.522, 19.9], [9.71, 5.106, 16.634], [0.76, 4.423, 23.469], [4.197, 7.556, 20.033], [6.056, 8.323, 21.474], [2.261, 6.867, 19.786], [0.645, 9.463, 21.389], [2.55, 1.418, 20.038], [2.509, 2.021, 25.476], [2.507, 4.462, 25.427], [7.906, 8.089, 19.788], [7.746, 4.124, 21.319], [9.502, 2.022, 25.476], [2.509, 7.272, 25.476], [6.036, 5.59, 21.815], [0.439, 8.085, 19.708], [6.107, 6.785, 20.0], [7.654, 2.699, 19.75], [6.007, 9.712, 25.424], [7.758, 1.704, 23.65], [4.257, 6.951, 23.657], [2.426, 0.305, 21.756], [9.505, 0.586, 23.949], [4.323, 4.245, 21.258], [6.006, 7.27, 25.475], [9.507, 7.272, 25.474], [4.263, 9.675, 23.464], [4.254, 4.424, 23.467], [2.507, 0.586, 23.948], [2.317, 8.293, 21.435], [9.569, 3.11, 21.311], [0.756, 1.699, 23.665], [4.18, 9.175, 21.379], [4.259, 8.42, 25.048], [9.444, 0.366, 21.699], [2.508, 9.713, 25.417], [7.757, 3.17, 25.045], [6.005, 1.516, 20.209], [5.938, 3.01, 21.581], [7.757, 4.428, 23.463], [6.012, 2.019, 25.473], [7.756, 8.421, 25.05], [9.506, 4.464, 25.42], [6.01, 0.584, 23.948], [2.561, 5.544, 21.668], [2.685, 2.981, 21.483], [9.424, 6.842, 20.405], [7.774, 9.494, 21.377], [2.31, 7.773, 17.946], [0.757, 3.172, 25.053], [6.136, 0.36, 21.836], [2.508, 5.834, 23.953], [9.502, 9.713, 25.421], [9.47, 8.29, 21.813], [2.226, 3.421, 16.834], [7.158, 1.984, 15.49], [4.898, 4.163, 14.685], [5.849, 3.605, 16.427], [6.26, 7.321, 17.935], [3.998, 1.594, 12.364], [0.681, 10.73, 19.768], [7.361, 5.087, 17.484], [8.033, 7.906, 10.527], [0.678, 4.259, 18.024], [7.602, 10.684, 19.65], [8.38, 3.638, 14.788], [5.151, 5.027, 19.543], [1.183, 1.719, 16.072], [4.131, 3.972, 17.82], [7.902, 5.518, 19.827], [8.559, 0.455, 12.884], [1.032, 9.436, 17.916], [10.005, 2.187, 17.837], [-0.033, 5.131, 14.058], [4.302, 7.749, 17.337], [7.273, 9.276, 17.911], [2.361, 0.749, 17.848], [4.336, 0.396, 17.193], [4.284, 2.558, 19.512]]}, "run_times": ["melt and quench of 2 cells with the learned potential PET-MAD, 64 runs (168 atoms): 2,908 to 5,626 s each on 4 vCPUs (AMD EPYC, Intel Xeon).", "r²SCAN relaxation, 120 runs (168 atoms): 112 to 866 s each on 16 vCPUs (AMD EPYC, Intel Xeon).", "HSE06 single point, 4 runs (168 atoms): 666 to 1,757 s each on 16 vCPUs (AMD EPYC, Intel Xeon)."]}